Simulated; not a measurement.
{"formula": "Mg8Pd2In", "space_group": "C2/m", "property": "relaxed structure and formation energy", "method": {"name": "r²SCAN", "program": "dft", "known_error": "On alloys and other crystals with few anions or none in our tests, it missed measured formation enthalpies by 0.05 eV per atom and volumes by 1.5% on average. Its competing phases and elements may have used any of our builds. Put on one zero, their energies agreed within 0.13 meV per atom in nine of ten, but about one magnetic run in fifty ended in another state."}, "notes": ["A learned potential took the relaxation's first steps, and DFT finished it. No distortion of lower symmetry was looked for, except any that an order of spins or orbitals brings, so the crystal may be unstable against one.", "The hull is built from a list of measured and predicted phases of these elements, in the same method. Most of those were relaxed by a learned potential and then loosely by DFT, which in a few left the potential's cell as it was.", "In our tests the cohesive energies of 22 transition metals missed by 0.4 eV per atom on average, and a compound carries its elements' errors in proportion.", "The states at the Fermi level are averaged over about 0.1 eV.", "A label such as Mg1 counts that element's sites, in the structure's order.", "The formation energy is relative to hcp Mg, fcc Pd (ferromagnetic in r²SCAN, unlike the real metal; the moments lower that metal by about 10 meV per Pd atom) and tetragonal In.", "Our list of phases has no other structure of this formula, so none was compared."], "structure": {"cell": {"a": 15.122, "b": 4.506, "c": 6.991, "beta": 113.77}, "sites": [["Mg", "4i", 0.1163, 0, 0.4627], ["Mg", "4i", 0.1785, 0, 0.9275], ["Mg", "4i", 0.3266, 0, 0.7505], ["Mg", "4i", 0.4679, 0, 0.2657], ["Pd", "4i", 0.3061, 0, 0.335], ["In", "2a", 0, 0, 0]], "relaxed_in": "r²SCAN", "before_relaxation": {"source": "a calculated one from the Alexandria database", "space_group": "C2/m", "cell": {"a": 15.214, "b": 4.558, "c": 7.065, "beta": 114.49}, "sites": [["Mg", "4i", 0.1148, 0, 0.4627], ["Mg", "4i", 0.1791, 0, 0.9269], ["Mg", "4i", 0.3251, 0, 0.7456], ["Mg", "4i", 0.4693, 0, 0.2666], ["Pd", "4i", 0.3081, 0, 0.3349], ["In", "2a", 0, 0, 0]]}}, "values": {"formation_energy_eV_per_atom": -0.335, "energy_above_hull_meV_per_atom": 12, "cohesive_energy_eV_per_atom": 2.54, "band_gap_eV": 0.0, "states_at_fermi_level_per_eV_per_atom": 0.28, "unenhanced_sommerfeld_coefficient_mJ_per_K2_per_mol_of_atoms": 0.66, "density_g_per_cm3": 3.98, "volume_Å3_per_atom": 19.82, "magnetic_order": "none", "dimensions_of_bonding": 3, "is_polar": false, "nearest_neighbours_Å": {"Mg–Pd": 2.67, "Mg–In": 2.94}, "neighbours": {"Mg1": "3 Pd (2 at 2.67 and 1 at 3.33 Å, the nearest two 115° apart), 1 In at 2.99 Å and 6 Mg (2 at 3.00, 2 at 3.01 and 2 at 3.08 Å)", "Mg2": "3 Pd (1 at 2.72 and 2 at 2.97 Å), 1 In at 2.94 Å and 8 Mg at 2.96 to 3.21 Å [distorted cuboctahedron]", "Mg3": "3 Pd (1 at 2.79 and 2 at 2.91 Å), 8 Mg at 2.96 to 3.37 Å and 2 In at 3.36 Å", "Mg4": "1 Pd at 2.68 Å, 7 Mg at 3.02 to 3.37 Å and 2 In at 3.08 Å", "Pd": "10 Mg (9 at 2.67 to 2.97 and 1 at 3.33 Å)", "In": "12 Mg at 2.94 to 3.36 Å [cuboctahedron]"}, "lowest_mixture_of_other_formulas": [{"formula": "Mg26Pd7", "space_group": "Fm-3", "share_of_atoms": 0.441, "formation_energy_eV_per_atom": -0.366, "structure_is_by_analogy": true}, {"formula": "Mg6PdIn2", "space_group": "P-62m", "share_of_atoms": 0.409, "formation_energy_eV_per_atom": -0.283, "structure_is_from": "OQMD"}, {"formula": "Mg5Pd2", "space_group": "P6_3/mmc", "share_of_atoms": 0.15, "formation_energy_eV_per_atom": -0.468, "structure_is_from": "the Materials Project"}], "energy_above_that_mixture_meV_per_atom": 12}, "notes_on_the_results": {"notes": ["No moments survive from a start with parallel spins."]}, "run_times": {"relaxation_and_ground_state": ["The learned potential PET-MAD, first guess at the structure, which DFT may not use (11 atoms): 14 s on 4 vCPUs (AMD EPYC).", "r²SCAN single point, 2 runs (11 atoms): 15 s (160 k-points, light settings) and 22 s (48 k-points, spin-polarised) on 4 vCPUs (AMD EPYC).", "r²SCAN single point, 2 runs (11 atoms): 9 s (160 k-points, spin-polarised, light settings) and 12 s (432 k-points) on 16 vCPUs (AMD EPYC).", "r²SCAN relaxation, 2 runs (11 atoms): 15 s (192 k-points, 6 steps) and 17 s (432 k-points, 4 steps) on 16 vCPUs (AMD EPYC).", "r²SCAN single point with band energies (11 atoms, 192 k-points, bands at 282 k-points): 12 s on 16 vCPUs (AMD EPYC).", "Together these used 21 vCPU-minutes."]}}